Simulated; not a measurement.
{"formula": "La6GeSe4", "space_group": "Cmcm", "property": "electric field gradients and quadrupole couplings", "method": {"name": "r²SCAN+rVV10", "program": "dft", "known_error": "In our tests on 74 crystals, none a known magnet or with a U, 83 quadrupole couplings lay typically 10% from the measured ones, but small ones can be far off, and in four salts with nearly degenerate d orbitals Fe's Mössbauer splittings were mostly 1.6 to 3 times too large."}, "notes": ["The gradients are for atoms at rest. Vzz is the tensor's principal value of largest size. A coupling is the size of eQVzz/h, for the isotope's tabulated quadrupole moment Q (Stone, IAEA, INDC(NDS)-0833, 2021). A site's number counts its element's sites in the structure's order.", "The gradients are those of the magnetic state, whose order, uneven filling of the orbitals or slight distortion can give a site a gradient or an asymmetry that the structure's symmetry forbids. Where it makes a site's atoms differ, the largest is given. An NQR line leaves out the hyperfine field of that order, which would split it."], "caution": "Some of these results are doubtful; see the notes after them.", "structure": {"cell": {"a": 4.292, "b": 14.027, "c": 21.628}, "sites": [["La", "4a", 0, 0, 0], ["La", "4c", 0, 0.1755, 0.25], ["La", "8f", 0, 0.2716, 0.5898], ["La", "8f", 0, 0.4431, 0.1679], ["Ge", "4c", 0, 0.8298, 0.25], ["Se", "8f", 0, 0.0855, 0.1262], ["Se", "8f", 0, 0.3606, 0.0393]], "relaxed_in": "r²SCAN+rVV10", "starting_structure": "a calculated one from the Alexandria database"}, "values": {"sites": {"La1": {"Vzz_1e21_V_per_m2": -2.81, "asymmetry": 0.04, "Vzz_axis": "towards a neighbouring Se", "isotope": "139La", "quadrupole_coupling_size_MHz": 14.0, "highest_NQR_line_MHz": 3.0}, "La2": {"Vzz_1e21_V_per_m2": 2.0, "asymmetry": 0.71, "Vzz_axis": "along a", "isotope": "139La", "quadrupole_coupling_size_MHz": 9.98, "highest_NQR_line_MHz": 2.02}, "La3": {"Vzz_1e21_V_per_m2": 3.58, "asymmetry": 0.12, "Vzz_axis": "towards a neighbouring Se", "isotope": "139La", "quadrupole_coupling_size_MHz": 17.8, "highest_NQR_line_MHz": 3.82}, "La4": {"Vzz_1e21_V_per_m2": 10.1, "asymmetry": 0.28, "Vzz_axis": "at 14° to its shortest bond (to Se)", "isotope": "139La", "quadrupole_coupling_size_MHz": 50.4, "highest_NQR_line_MHz": 10.7}, "Ge": {"Vzz_1e21_V_per_m2": -7.19, "asymmetry": 0.73, "isotope": "73Ge", "quadrupole_coupling_size_MHz": 34.1, "highest_NQR_line_MHz": 5.43}, "Se1": {"Vzz_1e21_V_per_m2": -2.49, "asymmetry": 0.07}, "Se2": {"Vzz_1e21_V_per_m2": 1.36, "asymmetry": 0.05}}}, "ground_state": {"method": "r²SCAN+rVV10", "program": "dft", "energy_above_hull_meV_per_atom": 68, "magnetic_order": "ferromagnetic", "kind_of_order_is_decided_in_this_method": false}, "notes_on_the_results": {"notes": ["At La1, a coarser mesh of k-points changes the gradient by 5%.", "At Ge, Se1 and Se2, a coarser mesh of k-points may change the gradient by up to a quarter, or by 0.04 × 10²¹ V/m² where it is small.", "The remaining notes are on the crystal's structure and ground state.", "DFT often gives a metal weak moments that the real one lacks, so this one's may not be real."]}, "run_times": {"this_property": ["r²SCAN+rVV10 single point with electric field gradients, 2 runs (22 atoms, spin-polarised): 3.8 min (160 k-points) and 8.1 min (300 k-points) on 16 vCPUs (Intel Xeon)."]}}